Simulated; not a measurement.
{"material": "amorphous Zr₇₉B₁₃Si₈", "nominal_atomic_percent": {"B": 13.0, "Si": 8.0, "Zr": 79.0}, "how_its_cells_were_made": "The learned potential PET-MAD-S 1.6 cooled 6 melts of about 100 atoms (starting temperature 3700 to 4200 K) at 100 to 110 K/ps, with its pressure corrected to DFT's, to 45% of their starting temperature, and then to 300 K in a few ps. VASP, in r²SCAN at one k-point, without spin, then relaxed each glass's atoms and volume at 0 K. So fast a quench leaves more disorder than a real glass has, and the composition may really crystallise or unmix.", "cell": "Number 5 of 6. One cell's values scatter about the glass's.", "atoms_in_the_cell": {"B": 12, "Si": 8, "Zr": 77}, "structure": {"method": "A learned potential's quench, relaxed in r²SCAN by VASP.", "cubic_cell_side_angstrom": 12.571, "positions_angstrom": {"B": [[3.77, 9.71, 7.82], [3.14, 12.43, 4.3], [10.86, 1.71, 3.62], [11.92, 6.59, 1.33], [6.52, 6.96, 12.48], [6.52, 7.9, 8.82], [0.03, 11.42, 5.68], [11.77, 1.28, 2.14], [0.47, 5.15, 5.46], [2.58, 10.66, 11.79], [8.83, 3.81, 1.55], [12.2, 3.52, 12.34]], "Si": [[10.33, 6.69, 9.18], [5.71, 0.05, 6.82], [9.23, 2.62, 7.08], [2.02, 12.0, 5.96], [2.81, 2.07, 8.84], [1.73, 7.03, 7.91], [3.3, 5.92, 2.85], [7.13, 5.38, 4.86]], "Zr": [[8.82, 8.6, 8.07], [0.79, 1.03, 4.11], [6.84, 11.65, 1.13], [1.39, 10.31, 3.96], [11.25, 11.77, 3.28], [12.46, 8.39, 9.35], [0.6, 0.93, 7.66], [6.62, 5.83, 7.61], [4.22, 7.41, 7.45], [1.45, 2.19, 1.01], [1.95, 6.96, 5.14], [0.72, 2.96, 10.39], [4.57, 4.09, 8.17], [4.25, 3.89, 1.42], [8.23, 6.21, 10.69], [9.3, 11.03, 10.11], [9.08, 1.42, 1.75], [1.37, 5.06, 0.72], [10.58, 1.07, 9.21], [6.72, 3.23, 2.98], [5.99, 10.24, 8.42], [6.09, 9.81, 3.2], [11.59, 5.84, 11.58], [5.28, 6.45, 10.29], [7.92, 10.8, 5.97], [3.69, 1.9, 3.22], [5.79, 0.25, 3.96], [9.28, 3.9, 3.98], [4.65, 9.09, 0.37], [4.49, 4.9, 5.07], [11.29, 10.91, 7.94], [6.17, 6.5, 2.47], [11.62, 3.32, 5.76], [11.46, 1.16, 12.28], [5.36, 1.45, 0.39], [10.63, 0.3, 6.04], [6.46, 8.15, 5.8], [0.75, 11.54, 1.06], [8.06, 0.35, 8.1], [11.28, 9.27, 5.32], [5.09, 11.54, 11.24], [6.78, 4.3, 12.49], [10.93, 4.04, 8.9], [9.27, 6.1, 1.27], [8.06, 8.69, 1.05], [3.9, 6.48, 0.23], [8.81, 10.56, 3.18], [9.71, 3.54, 11.8], [2.61, 0.57, 11.39], [10.13, 11.12, 0.37], [10.31, 8.54, 11.35], [9.15, 5.4, 6.88], [8.04, 0.92, 11.33], [7.61, 3.41, 9.32], [1.64, 4.01, 3.81], [1.71, 4.28, 7.25], [2.03, 5.96, 10.29], [3.89, 8.42, 3.52], [4.3, 10.57, 5.66], [3.12, 8.97, 9.98], [11.15, 8.8, 2.02], [1.44, 7.81, 2.16], [3.51, 1.64, 6.21], [6.59, 2.81, 6.24], [7.07, 9.02, 10.95], [5.39, 1.34, 9.31], [11.87, 6.49, 6.98], [3.74, 3.52, 11.08], [8.53, 1.03, 4.64], [11.68, 6.27, 3.83], [3.65, 11.58, 1.97], [1.48, 9.6, 7.02], [11.39, 3.71, 1.95], [8.89, 7.54, 4.23], [0.25, 11.15, 10.6], [3.11, 11.83, 8.55], [1.04, 8.52, 12.12]]}}, "density": {"method": "The volume that VASP's r²SCAN gave after the learned potential's quench.", "known_error": "Against 31 measured amorphous metals it was 3% high on average, and its root-mean-square error in a change was 9%.", "g_per_cm3": 6.17}, "resistivity": {"method": "Calculated by the Kubo–Greenwood formula, in r²SCAN without spin, by our plane-wave PAW DFT code, at 500 eV on a shifted 3×3×3 mesh. The formula's delta function is broadened to a half-width of 0.1 eV at 1/e of its height. The conductivity is averaged over the axes. The structure is VASP's relaxed one, with no thermal motion, so the temperature enters only by the Fermi function. Spin–orbit coupling, localisation beyond the cell, and a real sample's impurities, voids and surfaces are left out.", "known_error": "It narrowly missed our bar on 93 measured amorphous metals with under 40% of Mn, Fe and Co. It was about 10% low on average, and the root-mean-square error of the logarithm was 26% (32% among films), against 53% for one constant. By a split made afterwards, the 71 that are based on transition metals give 21% against 28%, with 83% of clearly different pairs in the right order, where our bar is 85%. All ten that measure over 300 µΩ cm came out at 0.4 to 0.7 of that. Only one of the 93 held nitrogen, and none was a boride or phosphide of an early transition metal.", "cautions": ["Some of these results are doubtful; see the notes after them."], "at_300_k_microohm_cm": 191.0, "at_other_broadenings_microohm_cm": {"0.05 eV": 214.0, "0.2 eV": 177.0, "0.4 eV": 168.0}, "notes_on_the_results": {"cautions": ["In this cell, the program found no broadening at which the conductivity is level at 300 K.", "Among the checked alloys that were calculated at 100 to 200 µΩ cm, one constant did as well as this method (22%), so a small difference from another such alloy may not be real."]}}, "density_of_states": {"method": "Our sums over the same levels, in r²SCAN without spin, by our plane-wave PAW DFT code, each broadened by exp(−x²/s²) with s = 0.15 eV, and counting both spins.", "known_error": "It wasn't checked against measurements. A measured Sommerfeld coefficient is larger than the bare one, by the electrons' coupling to vibrations and spins.", "at_the_fermi_level_per_ev_and_atom": 0.88}, "run_times": ["r²SCAN ground state and Kubo–Greenwood sums in our DFT code (97 atoms): 270 s on 16 vCPUs (AMD EPYC)."]}